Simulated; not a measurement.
{"formula": "Hf3Ir2Au3", "space_group": "P-62m", "property": "orbital make-up of the electronic states", "method": {"name": "r²SCAN, with Löwdin's projections of the states", "program": "our DFT code", "known_error": "In our tests on 61 crystals, our DFT code and VASP agreed within 0.05 eV on a centre and 1 point on a share nine times in ten, but another choice of orbitals often changes a share by 10 to 60% of itself, and typically moves a centre by 0.1 eV, or by 0.3 for an early metal's d and 0.7 for a metal's p."}, "notes": ["Our DFT code projects the states on free atoms' orbitals, made orthogonal by Löwdin's method, and our own script averages over energy, so counts and shares are approximate.", "A shell's centre is the mean energy of the middle 80% of its filled states, over all its element's atoms, and its marks are the means around their 10% and 90% points. Its count includes its share of the bonds, so a formally empty shell has one too.", "Energies are from the Fermi level, and states are counted down to −12 eV, or −17 for Hf 5d. A shell may have gaps between its marks, so its centre is a mean and needn't be a level. Weight in a distant band can pull a mark far out, and the centre too.", "Densities of states are of both spins, and are converged to about 5%, except beside narrow peaks and in dips. Those at the Fermi level are averaged over about 0.1 eV, so beside a steep edge they take in its tail.", "The rest of the states lies in shells that aren't named, such as most elements' outer s, or in no orbital, as between the atoms. Most metals' empty p shells aren't projected on, so their neighbours' counts and shares take in part of that weight.", "These states are calculated without spin–orbit coupling, which would split Au 5d, Hf 5d and Ir 5d."], "structure": {"cell": {"a": 7.306, "c": 3.161}, "sites": [["Hf", "3f", 0.4087, 0, 0], ["Ir", "2d", "1/3", "2/3", 0.5], ["Au", "3g", 0.7725, 0, 0.5]], "relaxed_in": "r²SCAN", "starting_structure": "a calculated one from the Alexandria database"}, "values": {"filled_shells": {"Hf 5d": {"electrons_per_atom": 3.0, "centre_eV": -3.22, "lower_mark_eV": -6.2, "upper_mark_eV": -0.4}, "Ir 5d": {"electrons_per_atom": 8.0, "centre_eV": -3.33, "lower_mark_eV": -5.5, "upper_mark_eV": -1.8}, "Au 5d": {"electrons_per_atom": 9.6, "centre_eV": -5.01, "lower_mark_eV": -6.3, "upper_mark_eV": -3.1}}, "states_at_the_fermi_level_per_eV_per_atom": 0.47, "mean_states_per_eV_per_atom_in_ranges_from_the_fermi_level": {"−1.5 to 0 eV": 0.43, "−0.3 to 0 eV": 0.4, "0 to 0.3 eV": 0.5, "0 to 1.5 eV": 0.56}, "shares_at_the_fermi_level_percent": {"Hf 5d": 57, "Ir 5d": 11, "Au 5d": 9, "the rest": 23}, "states_at_the_fermi_level_per_eV_per_atom_of_its_element": {"Hf 5d": 0.72, "Ir 5d": 0.2, "Au 5d": 0.12}}, "ground_state": {"method": "r²SCAN", "program": "our DFT code", "energy_above_hull_meV_per_atom": 19, "magnetic_order": "none"}, "notes_on_the_results": {"notes": ["Within 1.5 eV of the Fermi level the density of states, per eV and atom and averaged over about 0.1 eV, is highest (0.74) at +1.25 eV. Within 1.5 eV of the Fermi level it is lowest (0.31) at −0.80 eV."]}, "run_times": {"this_property": ["Our DFT code, r²SCAN single point with density of states (8 atoms, 396 k-points, 2,541-point k-mesh for the density of states): 2.1 min on 4 vCPUs (Intel Xeon)."]}}